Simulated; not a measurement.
{"formula": "ScB4", "space_group": "P4/mbm", "property": "surface energy and work function", "of": {"face": "(1 1 0)", "terminations": ["B, with 2 B at 0.55 Å beneath it as cut", "Sc2B2, with B at 0.84 Å beneath it as cut"]}, "method": {"name": "r²SCAN on a slab", "program": "dft", "known_error": "In our r²SCAN tests, work functions were 0.2 eV too low on average and up to 0.7 (37 faces of 16 crystals), and five elements' mean surface energies within 21% of measurement; compounds' are untested."}, "notes": ["The surface stress is rough: in our test on one face of a metal, it went from 0.8 to 1.9 N/m with the mesh and the thickness.", "The slab's two sides differ, so its energy and stress are their means, and any pair of numbers is in the order of the terminations.", "The slab is bare and stoichiometric. A learned potential (PET-OMat) chose its cut and starting positions, from which r²SCAN relaxed it, with its middle held. A reconstruction may have been missed, and no other thickness was tried."], "values": {"mean_surface_energy_J_per_m2": 2.59, "work_function_eV": [4.96, 3.34], "mean_tensile_surface_stress_averaged_over_directions_N_per_m": 0.2, "outer_atoms_move_out_from_slab_middle_A": [{"B": -0.4}, {"Sc": -0.29, "B": -0.13}]}, "structure": {"cell": {"a": 6.933, "c": 3.905}, "sites": [["Sc", "4g", 0.1791, 0.6791, 0], ["B", "4e", 0, 0, 0.2021], ["B", "4h", 0.4142, 0.9142, 0.5], ["B", "8j", 0.0378, 0.1783, 0.5]], "relaxed_in": "r²SCAN", "starting_structure": "a calculated one from the Alexandria database", "slab": {"atoms": 60, "thickness_A": 14.7, "surface_cell": {"a": 3.9, "b": 9.8, "gamma": 90.0}}}, "ground_state": {"method": "r²SCAN", "program": "dft", "energy_above_hull_meV_per_atom": 24, "magnetic_order": "none"}, "notes_on_the_results": {"notes": ["The cut breaks 52.2 Sc–B (2.66 to 2.77 Å), 13.1 Sc–Sc (3.51 to 3.60 Å) and 7.8 B–B (1.67 to 1.68 Å) bonds per nm², for the two new faces together.", "Another cut of this face gives 2.73 J/m²."]}, "run_times": {"this_property": ["The learned potential PET-OMat, first guess at the structure, which DFT may not use (20 atoms): 9 s on 4 vCPUs (AMD EPYC).", "The learned potential PET-OMat, screening and relaxations of candidate slabs, 5 runs: from 54 s (at most 112 atoms, 1 face) to 3.5 min (at most 112 atoms, 10 faces) on 16 vCPUs, summing to 9.2 min.", "r²SCAN relaxation in a fixed cell, 5 runs (cell with vacuum): from 32 s (60 atoms, 40 k-points, 6 steps) to 63 s (80 atoms, 25 k-points, 7 steps) on 16 vCPUs (AMD EPYC), summing to 3.9 min.", "r²SCAN single point, 8 runs: from 14 s (20 atoms, 1,120 k-points) to 61 s (80 atoms, 49 k-points, cell with vacuum) on 16 vCPUs (AMD EPYC), summing to 4.7 min.", "Together these used 4.8 vCPU-hours.", "These runs were for 5 cuts of its faces together."]}}